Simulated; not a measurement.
{"series": "Ni adatoms on Cu(100), with a pseudomorphic cap beneath them", "what_changes": "the cap", "about": "These values are gathered from the members' own records, and the series may have further members that aren't given here. A pair of members is compared in the methods that have both. The methods disagree on it if two put it in opposite orders, each by more than any stated margin, and it's otherwise too close to tell if one is within that margin. Signs are counted likewise. A percentage is null where the mean size is within the margin. Agreement between methods doesn't show that they're right.", "quantities": [{"quantity": "barrier for hopping, in the easiest direction, in eV", "methods_and_checks": [{"for": ["none"], "about": "Plane-wave PAW in the DFT code. Sites and paths were searched on a learned potential that was corrected to each member's first method, and were converged in every semilocal one, while any hybrid's values are single points. A barrier for hopping is the highest saddle on the lowest route that was found from the adatom's lowest site to a copy of it, less that site's energy. On flat faces, mostly of metals, r²SCAN+rVV10's barriers have a median error of 26% against 87 measurements, which misses our mark of 20%."}, {"for": ["1 Ni layer", "2 Ni layers"], "about": "Plane-wave PAW in the DFT code. Sites and paths were searched on a learned potential that was corrected to each member's first method, and were converged in every semilocal one, while any hybrid's values are single points. A barrier for hopping is the highest saddle on the lowest route that was found from the adatom's lowest site to a copy of it, less that site's energy. On flat faces, mostly of metals, r²SCAN+rVV10's barriers have a median error of 26% against 87 measurements, which misses our mark of 20%. No strained, capped, alloyed or partly covered metal was among them."}], "members": [{"member": "none", "r²SCAN+rVV10": 0.678, "PBEsol": 0.863, "RPBE": 0.749}, {"member": "1 Ni layer", "PBEsol": 1.01, "r²SCAN+rVV10": 0.833, "RPBE": 0.888}, {"member": "2 Ni layers", "PBEsol": 0.819, "r²SCAN+rVV10": 0.814, "RPBE": 0.714}], "agreement": {"margin": 0.02, "all methods": {"on_each_member's_sign": {"agree": 3, "disagree": 0}, "on_each_pair's_order": {"agree": 1, "disagree": 1, "too_close_to_tell": 1}}, "PBEsol against r²SCAN+rVV10": {"on_each_member's_sign": {"agree": 3, "disagree": 0}, "on_each_pair's_order": {"agree": 1, "disagree": 1, "too_close_to_tell": 1}, "mean_difference": 0.122, "mean_absolute_difference_as_percent_of_the_mean_size": 15.8, "mean_absolute_difference_in_changes_between_members_as_percent_of_their_mean_size": 116.1}, "RPBE against r²SCAN+rVV10": {"on_each_member's_sign": {"agree": 3, "disagree": 0}, "on_each_pair's_order": {"agree": 1, "disagree": 1, "too_close_to_tell": 1}, "mean_difference": 0.00867, "mean_absolute_difference_as_percent_of_the_mean_size": 9.7, "mean_absolute_difference_in_changes_between_members_as_percent_of_their_mean_size": 110.3}}}, {"quantity": "barrier for exchange with a surface atom, in eV", "methods_and_checks": [{"for": ["none"], "about": "Plane-wave PAW in the DFT code. Sites and paths were searched on a learned potential that was corrected to each member's first method, and were converged in every semilocal one, while any hybrid's values are single points. In an exchange the adatom takes a surface atom's place, and that atom becomes the adatom. On flat faces, mostly of metals, r²SCAN+rVV10's barriers have a median error of 26% against 87 measurements, which misses our mark of 20%."}, {"for": ["1 Ni layer", "2 Ni layers"], "about": "Plane-wave PAW in the DFT code. Sites and paths were searched on a learned potential that was corrected to each member's first method, and were converged in every semilocal one, while any hybrid's values are single points. In an exchange the adatom takes a surface atom's place, and that atom becomes the adatom. On flat faces, mostly of metals, r²SCAN+rVV10's barriers have a median error of 26% against 87 measurements, which misses our mark of 20%. No strained, capped, alloyed or partly covered metal was among them."}], "members": [{"member": "none", "r²SCAN+rVV10": 0.823, "PBEsol": 0.785, "RPBE": 0.67}, {"member": "1 Ni layer", "PBEsol": 0.444, "r²SCAN+rVV10": 0.633, "RPBE": 0.383}, {"member": "2 Ni layers", "PBEsol": 0.752, "r²SCAN+rVV10": 0.871, "RPBE": 0.67}], "agreement": {"margin": 0.02, "all methods": {"on_each_member's_sign": {"agree": 3, "disagree": 0}, "on_each_pair's_order": {"agree": 2, "disagree": 1}}, "PBEsol against r²SCAN+rVV10": {"on_each_member's_sign": {"agree": 3, "disagree": 0}, "on_each_pair's_order": {"agree": 2, "disagree": 1}, "mean_difference": -0.115, "mean_absolute_difference_as_percent_of_the_mean_size": 14.9, "mean_absolute_difference_in_changes_between_members_as_percent_of_their_mean_size": 63.4}, "RPBE against r²SCAN+rVV10": {"on_each_member's_sign": {"agree": 3, "disagree": 0}, "on_each_pair's_order": {"agree": 2, "disagree": 0, "too_close_to_tell": 1}, "mean_difference": -0.201, "mean_absolute_difference_as_percent_of_the_mean_size": 26.0, "mean_absolute_difference_in_changes_between_members_as_percent_of_their_mean_size": 40.8}}}, {"quantity": "adsorption energy, in eV", "methods_and_checks": ["Plane-wave PAW in the DFT code. Sites and paths were searched on a learned potential that was corrected to each member's first method, and were converged in every semilocal one, while any hybrid's values are single points. An adsorption energy is from the clean slab and the free atom, and is negative where the atom binds. Against 26 measured adsorption energies of metal atoms, nearly all on metals, r²SCAN+rVV10's median error is 26% (0.53 eV; always guessing the measured median gives 15%), and it binds too strongly in 21. That misses our mark of 10%."], "members": [{"member": "none", "r²SCAN+rVV10": -3.425, "PBEsol": -4.091, "RPBE": -2.958}, {"member": "1 Ni layer", "PBEsol": -4.934, "r²SCAN+rVV10": -4.086, "RPBE": -3.79}, {"member": "2 Ni layers", "PBEsol": -4.68, "r²SCAN+rVV10": -4.205, "RPBE": -3.54}], "agreement": {"margin": 0.02, "all methods": {"on_each_member's_sign": {"agree": 3, "disagree": 0}, "on_each_pair's_order": {"agree": 2, "disagree": 1}}, "PBEsol against r²SCAN+rVV10": {"on_each_member's_sign": {"agree": 3, "disagree": 0}, "on_each_pair's_order": {"agree": 2, "disagree": 1}, "mean_difference": -0.663, "mean_absolute_difference_as_percent_of_the_mean_size": 17.0, "mean_absolute_difference_in_changes_between_members_as_percent_of_their_mean_size": 47.8}, "RPBE against r²SCAN+rVV10": {"on_each_member's_sign": {"agree": 3, "disagree": 0}, "on_each_pair's_order": {"agree": 2, "disagree": 1}, "mean_difference": 0.476, "mean_absolute_difference_as_percent_of_the_mean_size": 12.2, "mean_absolute_difference_in_changes_between_members_as_percent_of_their_mean_size": 47.3}}}]}